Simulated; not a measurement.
{"molecule": "In(OAc)3", "what": "The cross section and rate for the ionisation of tris(acetato)indium by electrons, with its polarisability, in the gas", "formula": "C6H9InO6", "ligands": {"OAc": "acetato"}, "about": "Each species is calculated as one molecule in vacuum, in its lowest form found. Molecules are chosen to fill series, and some have never been made.", "series": ["The ions of M(OAc)3, in the gas", "The ions of InX3, in the gas", "The ions of InMe₃₋ₙ(OAc)ₙ, in the gas", "The ions of In(OAc)ₙ, in the gas"], "method": {"structure": "The lowest form found of the neutral, a singlet, from starts that the learned potential OrbMol-v2 proposed. It was relaxed in ωB97X-D3(BJ), in PySCF.", "cross_section": "The binary-encounter-Bethe (BEB) model of Kim and Rudd (Phys. Rev. A 50, 3954), a formula with no fitted constant, on the binding and kinetic energies of Hartree–Fock orbitals from PySCF 2.15.1. Those are in def2-TZVP. The level with the largest share (97%) of the orbital that ωB97X-D3(BJ)'s ion lacks is moved to ωB97M-V's vertical ionisation energy, as is any that lies above that, and the others keep Hartree–Fock's energies, which are often too deep. The rates depend strongly on those levels, so they're rougher than the peak. It's the total over all the ions that a collision gives, but leaves out excitation followed by autoionisation. Orbitals of like energies are listed together. Atoms beyond Ne have that basis uncontracted, and SBKJC core potentials, after Huo and Kim (Chem. Phys. Lett. 319, 576). Ionisation from those cores is left out.", "on_G₀W₀'s_levels": "The same sum, on ωB97X-D3(BJ)'s orbitals in that basis, with their binding energies from PySCF's G₀W₀ (density-fitted, by analytic continuation), and with no level moved. Each estimates a band of the photoelectron spectrum, without spin–orbit coupling, though beyond about 20 eV a real band often breaks up into satellites. Levels that DFT puts deeper than 40 eV only keep DFT's energies, and are marked so. A level's make-up is Löwdin's, in the free atoms' orbitals.", "dipole_and_polarisability": "ωB97M-V without its VV10 term, in PySCF, with all electrons in x2c-TZVPPall and diffuse functions. The polarisability is the electronic part alone, from the dipole in small static fields."}, "checks_against_measurements": ["On 13 measured peak cross sections of main-group molecules (etchants, CO2 and halides of Si, Ga, Ge and Sn), BEB on Hartree–Fock's levels is off by a mean of 1.54 Å² (20.6%), and it misses the limits that were set beforehand (20% in values, 50% in their differences, and 85% of those with the right sign). Its mean signed error is -9.8%, and its largest is 3.71 Å². Its differences between related molecules are 38% off, and 10 of the 11 that are clearly not zero have the right sign. On those 13, BEB on G₀W₀'s levels is off by 22.7%, and misses the limits too. On 7 more (alcohols, oxides of nitrogen and C2H2), which are too few to judge, the two are off by 12.5% and 20.6%, or 16.1% and 19.5% with a rough value for SiMe4.", "The rates, and the cross sections away from the peak, aren't checked.", "On 240 measured photoelectron bands up to 20 eV, of 50 small closed-shell molecules with no metal (matched in order), G₀W₀ is off by a mean of 0.24 eV (1.6%) and at most 1.0 eV, which passes the limit of 3% that was set beforehand. On 58 measured first bands of closed shells, many with heavy atoms, G₀W₀ is off by a mean of 0.15 eV (1.3%) and at most 0.5 eV, which passes the limit of 3% that was set beforehand. Radicals' aren't checked.", "On 16 measured polarisabilities (of hydrides, halides, three metallocenes and OsO4), ωB97M-V is off by a mean of 0.31 Å³ (3.6%), which passes the limit of 6% that was set beforehand, as do its trends. It had no case like this one, so this counts as unchecked."], "vertical_ionisation_energy_eV": {"ωB97M-V": 10.65, "PBE0-D3(BJ)": 9.98, "r²SCAN-D4": 9.43, "B2GP-PLYP-D3(BJ)": 10.83}, "Hartree–Fock_orbitals_[binding_eV,kinetic_eV,electrons]": [[12.6, 68.8, 4, "moved to the ionisation energy"], [12.8, 61.5, 6], [13.3, 58.4, 4], [13.3, 65.0, 2], [14.8, 46.3, 2], [15.1, 36.3, 6], [15.6, 34.3, 6], [17.6, 38.8, 6], [18.1, 57.2, 4], [18.7, 51.2, 8], [21.0, 58.8, 6], [27.6, 50.3, 4], [27.8, 42.8, 2], [28.6, 116.0, 10], [36.2, 77.0, 6], [39.6, 66.7, 6], [98.0, 89.5, 6], [145.1, 59.6, 2], [308.0, 436.0, 12], [559.5, 794.4, 12]], "BEB_cross_section_Å²": {"12 eV": 0.184, "15 eV": 1.17, "20 eV": 4.98, "30 eV": 12.3, "50 eV": 19.9, "70 eV": 22.6, "100 eV": 23.2, "200 eV": 20.0, "500 eV": 12.6, "1000 eV": 7.85}, "its_peak": {"eV": 94, "Å²": 23.3}, "BEB_rate_coefficient_for_Maxwellian_electrons_m³_per_s": {"kT = 2 eV": {"value": 1.9e-16, "with_the_methods'_highest_and_lowest_ionisation_energies": [1.8e-16, 3e-16]}, "kT = 3 eV": {"value": 2.1e-15, "with_the_methods'_highest_and_lowest_ionisation_energies": [2e-15, 2.7e-15]}, "kT = 5 eV": {"value": 1.8e-14, "with_the_methods'_highest_and_lowest_ionisation_energies": [1.8e-14, 2e-14]}, "kT = 10 eV": {"value": 1.2e-13, "with_the_methods'_highest_and_lowest_ionisation_energies": [1.2e-13, 1.3e-13]}}, "on_G₀W₀'s_levels": {"G₀W₀_levels_[binding_eV,kinetic_eV,electrons,make-up]": [[10.8, 72.0, 4, "93% O 2p"], [11.5, 65.0, 8, "98% O 2p"], [11.8, 60.1, 4, "70% O 2p"], [13.7, 45.6, 2, "35% C 2p, 34% O 2p"], [14.0, 38.4, 6, "43% C 2p, 29% O 2p"], [14.6, 38.6, 4, "45% C 2p, 29% H 1s"], [14.7, 34.4, 2, "50% C 2p, 32% H 1s"], [16.1, 40.2, 6, "49% C 2p, 34% O 2p"], [16.3, 53.8, 10, "51% O 2p, 27% C 2p"], [16.8, 52.6, 2, "57% O 2p, 20% C 2p"], [18.5, 59.0, 4, "36% O 2p"], [18.9, 51.2, 2, "36% O 2p"], [24.3, 74.3, 6, "40% In 4d, 28% C 2s"], [24.8, 118.8, 4, "96% In 4d"], [24.9, 84.8, 6, "57% In 4d, 20% C 2s"], [30.4, 78.3, 6, "67% O 2s, 27% C 2p"], [33.1, 67.3, 4, "52% O 2s, 24% C 2s"], [33.5, 66.1, 2, "52% O 2s, 25% C 2s"], [85.5, 89.8, 6, "100% In 4p", "DFT's"], [128.6, 60.4, 2, "99% In 4s", "DFT's"], [281.8, 435.5, 12, "99% C 1s", "DFT's"], [523.1, 793.8, 12, "100% O 1s", "DFT's"]], "BEB_cross_section_Å²": {"12 eV": 0.301, "15 eV": 2.08, "20 eV": 7.14, "30 eV": 15.5, "50 eV": 23.8, "70 eV": 26.5, "100 eV": 27.0, "200 eV": 22.9, "500 eV": 14.3, "1000 eV": 8.86}, "its_peak": {"eV": 90, "Å²": 27.1}, "BEB_rate_coefficient_for_Maxwellian_electrons_m³_per_s": {"kT = 2 eV": 3.1e-16, "kT = 3 eV": 3.2e-15, "kT = 5 eV": 2.5e-14, "kT = 10 eV": 1.5e-13}, "agreement": "Its first level, at 10.84 eV, is 2% above ωB97M-V's vertical ionisation energy. Its peak is 16% above that on Hartree–Fock's levels, and its rate at kT = 3 eV is 51% above theirs."}, "in_ωB97M-V": {"dipole_moment_D": 0.15, "mean_polarisability_Å³": 17.7}, "atoms_in_ωB97X-D3(BJ)_Å": "In 0.000 0.000 0.000; O -0.211 2.175 -0.141; C -1.279 2.125 0.548; C -2.018 3.381 0.906; O -1.697 0.995 0.956; H -1.700 3.684 1.916; H -1.775 4.188 0.204; H -3.099 3.190 0.933; O -0.906 -0.707 -1.862; C 0.239 -0.744 -2.416; C 0.375 -1.144 -3.856; O 1.262 -0.408 -1.740; H -0.418 -1.851 -4.134; H 1.369 -1.568 -4.045; H 0.261 -0.237 -4.470; O 0.112 -1.854 1.157; C 1.044 -1.364 1.870; C 1.639 -2.154 3.000; O 1.447 -0.181 1.631; H 1.500 -3.229 2.835; H 1.113 -1.868 3.924; H 2.701 -1.904 3.120", "run_times": ["ωB97X-D3(BJ) relaxations of a neutral species, with its vibrations, and its single points in four functionals and with spin–orbit coupling, and its ions at that structure, its Hartree–Fock orbitals and its dipole in small fields, in PySCF (22 atoms): 1,621 s on 16 vCPUs (AMD EPYC).", "ωB97X-D3(BJ) single points of a neutral and its cation, with the neutral's Hartree–Fock orbitals and G0W0 levels, in PySCF (22 atoms): 374 s on 16 vCPUs (AMD EPYC)."]}